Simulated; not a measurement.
{"material": "amorphous Fe₆₈B₂₇Ga₅", "nominal_atomic_percent": {"B": 27.0, "Fe": 68.0, "Ga": 5.0}, "how_its_cells_were_made": "The learned potential PET-OMat-S 1.0 cooled 4 melts of about 100 atoms (starting temperature 2400 to 2600 K) at 66 to 73 K/ps, with its pressure corrected to DFT's, to 45% of their starting temperature, and then to 300 K in a few ps. VASP, in r²SCAN at one k-point, with collinear spin from a ferromagnetic start, then relaxed each glass's atoms and volume at 0 K. So fast a quench leaves more disorder than a real glass has, and the composition may really crystallise or unmix.", "cell": "Number 3 of 4. One cell's values scatter about the glass's.", "atoms_in_the_cell": {"B": 27, "Fe": 68, "Ga": 5}, "structure": {"method": "A learned potential's quench, relaxed in r²SCAN by VASP.", "cubic_cell_side_angstrom": 10.067, "positions_angstrom": {"B": [[9.38, 4.43, 0.1], [2.08, 9.81, 8.29], [8.99, 5.25, 8.69], [0.96, 0.69, 3.22], [5.91, 4.76, 7.75], [4.05, 1.26, 2.15], [8.93, 5.66, 3.96], [5.75, 8.87, 2.71], [7.54, 0.73, 1.13], [2.95, 6.0, 8.62], [3.96, 5.69, 1.9], [0.38, 9.29, 8.37], [2.9, 9.79, 9.86], [2.23, 7.77, 5.7], [4.2, 9.82, 3.0], [7.81, 8.15, 9.38], [1.73, 6.69, 9.6], [4.2, 3.12, 9.63], [5.93, 2.95, 3.59], [9.32, 1.04, 4.05], [9.24, 8.03, 0.75], [8.95, 4.78, 5.47], [7.23, 9.65, 5.73], [7.38, 5.72, 2.94], [0.41, 5.97, 3.03], [8.88, 0.3, 5.6], [0.98, 1.46, 1.61]], "Fe": [[2.43, 9.22, 4.15], [6.42, 10.0, 9.1], [5.19, 5.23, 3.7], [7.9, 2.1, 2.78], [3.5, 7.31, 0.47], [5.95, 0.91, 2.62], [5.85, 7.65, 9.61], [4.71, 9.55, 0.85], [7.7, 9.63, 3.62], [1.29, 7.76, 2.41], [6.51, 7.42, 4.04], [8.85, 2.29, 0.61], [4.0, 1.13, 8.73], [3.02, 9.82, 6.39], [4.01, 7.73, 2.89], [7.26, 8.8, 1.3], [4.27, 7.43, 5.56], [7.92, 6.25, 0.53], [5.85, 2.02, 0.48], [4.72, 6.5, 7.82], [2.12, 2.66, 8.6], [7.41, 3.99, 9.42], [5.73, 2.73, 8.16], [4.35, 3.48, 2.08], [7.82, 4.11, 7.02], [0.96, 3.36, 0.71], [2.01, 7.64, 7.78], [0.5, 6.97, 4.86], [9.64, 7.35, 8.78], [5.53, 3.5, 5.76], [2.38, 2.21, 2.99], [0.41, 6.1, 0.88], [9.57, 9.99, 1.86], [6.23, 5.83, 5.92], [6.95, 1.63, 5.01], [10.04, 9.16, 4.09], [3.76, 4.24, 7.88], [9.71, 3.18, 8.45], [0.65, 4.45, 4.46], [1.4, 1.42, 5.15], [1.99, 4.71, 2.41], [4.35, 1.62, 4.32], [4.2, 8.86, 8.3], [1.15, 8.56, 0.08], [6.69, 4.09, 1.81], [8.44, 9.2, 7.49], [2.94, 4.71, 0.23], [2.39, 9.86, 1.8], [9.16, 2.57, 5.66], [2.61, 6.32, 4.05], [0.61, 9.0, 6.33], [1.24, 3.53, 6.57], [7.34, 6.39, 8.12], [5.32, 5.09, 9.9], [5.86, 6.71, 1.81], [1.11, 5.01, 8.67], [2.97, 1.9, 0.65], [9.86, 5.79, 6.89], [0.95, 0.9, 9.75], [6.21, 8.26, 6.87], [8.88, 9.9, 9.69], [8.81, 7.34, 2.74], [0.22, 1.08, 7.34], [7.55, 4.08, 4.27], [5.32, 9.45, 4.71], [2.48, 5.7, 6.42], [0.06, 2.65, 3.05], [9.08, 4.56, 2.14]], "Ga": [[8.38, 7.52, 5.68], [7.9, 1.67, 8.09], [3.12, 3.92, 4.64], [3.39, 2.21, 6.53], [5.47, 0.64, 6.81]]}}, "density": {"method": "The volume that VASP's r²SCAN gave after the learned potential's quench.", "known_error": "Against 31 measured amorphous metals it was 3% high on average, and its root-mean-square error in a change was 9%.", "g_per_cm3": 7.22}}